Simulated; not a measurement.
{"formula": "Rb5KI6", "space_group": "C2/m", "property": "spin–orbit splittings at the band edges", "method": {"name": "r²SCAN with spin–orbit coupling", "program": "dft", "known_error": "In our tests on 11 semiconductors with no atom heavier than tellurium, r²SCAN's split-off energies were typically 5% under the measured ones (in Carrier and Wei, arXiv:cond-mat/0403409), while its gaps are usually too narrow, and its spin splittings have had only one test against measurement (Sakano et al., arXiv:1205.3005)."}, "notes": ["The bands, and so the gap, were made self-consistent with spin–orbit coupling, with no atom moved.", "The crystal has an inversion, which with time reversal keeps every level twofold, so no band's spins are split.", "The remaining notes are on the crystal's structure and ground state.", "The gap of a halide in r²SCAN+rVV10 is typically 25 to 35% too narrow, by our tests.", "With spin–orbit coupling a gap in r²SCAN+rVV10 is usually too narrow, so it needn't be nearer the real one than the gap without."], "structure": {"cell": {"a": 8.884, "b": 15.39, "c": 8.885, "beta": 109.5}, "sites": [["Rb", "2a", 0, 0, 0], ["Rb", "4g", 0, 0.3313, 0], ["Rb", "4h", 0, 0.1662, 0.5], ["K", "2d", 0, 0.5, 0.5], ["I", "4i", 0.2561, 0, 0.7469], ["I", "8j", 0.2451, 0.3367, 0.7456]], "relaxed_in": "r²SCAN+rVV10", "starting_structure": "a calculated one from the Alexandria database"}, "values": {"r²SCAN_gap_without_the_coupling_eV": 4.55, "r²SCAN_gap_with_the_coupling_eV": 4.24, "valence_top_at": "Γ", "conduction_bottom_at": "Γ", "valence_spin_splitting_meV": 0, "valence_spin_splitting_coefficient_α_eV_Å": 0, "conduction_spin_splitting_meV": 0, "conduction_spin_splitting_coefficient_α_eV_Å": 0}, "ground_state": {"method": "r²SCAN+rVV10", "program": "dft", "energy_above_hull_meV_per_atom": 1, "magnetic_order": "none"}, "notes_on_the_results": {"notes": ["Without the coupling, the valence edge at Γ has three levels within 3.3 meV. With it, the second pair of levels there lies 1.8 meV lower than the first, and the third 382 meV lower. The closest fit to one threefold level has a split-off energy of 381 meV. That doesn't count as a value, since without the coupling another level lies 339 meV lower, and the coupling here may be strong enough to mingle the two.", "Without the coupling, the conduction edge isn't a threefold level that lies clear of the other bands, so it gets no split-off energy."]}, "run_times": {"this_property": ["r²SCAN single point, 2 runs (12 atoms): 15 s (3×3×3 k-mesh) and 31 s (80 k-points) on 4 vCPUs (Intel Xeon).", "r²SCAN single point with band energies (12 atoms, 3×3×3 k-mesh, bands at 48 k-points): 16 s on 16 vCPUs (Intel Xeon).", "r²SCAN single point with band energies (12 atoms, 3×3×3 k-mesh, bands at 5 k-points): 17 s on 4 vCPUs (Intel Xeon).", "r²SCAN+SOC single point with band energies (12 atoms, 3×3×3 k-mesh, with a search for the band edges over many further k-points): 45 s on 16 vCPUs (Intel Xeon).", "Together these used 20 vCPU-minutes."]}}